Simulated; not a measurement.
{"formula": "Ag3TaTe2Se2", "space_group": "Cmm2", "property": "relaxed structure and formation energy", "method": {"name": "r²SCAN+rVV10", "program": "dft", "known_error": "On compounds with a large volume per atom in our tests, it missed measured formation enthalpies by 0.06 eV per atom and volumes by 1.7% on average. Its competing phases and elements may have used any of our builds. Put on one zero, their energies agreed within 0.13 meV per atom in nine of ten, but about one magnetic run in fifty ended in another state."}, "notes": ["A learned potential took the relaxation's first steps, and DFT finished it. No distortion of lower symmetry was looked for, except any that an order of spins or orbitals brings, so the crystal may be unstable against one.", "The values with spin–orbit coupling rest on a further run, with no atom moved. All the others leave it out.", "The hull is built from a list of measured and predicted phases of these elements, in the same method. Most of those were relaxed by a learned potential and then loosely by DFT, which in a few left the potential's cell as it was.", "In our tests the cohesive energies of 22 transition metals missed by 0.4 eV per atom on average, and a compound carries its elements' errors in proportion.", "A label such as Ag1 counts that element's sites, in the structure's order.", "The formation energy is relative to fcc Ag, bcc Ta, trigonal Te and trigonal Se.", "Our list of phases has no other structure of this formula, so none was compared.", "r²SCAN+rVV10 puts Cu's and Ag's filled d levels too high, so such a compound's gap is typically 0.6 to 1.1 eV too narrow, and can close."], "values": {"formation_energy_eV_per_atom": -0.325, "energy_above_hull_meV_per_atom": 73, "cohesive_energy_eV_per_atom": 3.86, "band_gap_eV": 1.46, "gap_is_direct": false, "least_direct_gap_eV": 1.96, "density_g_per_cm3": 6.25, "volume_Å3_per_atom": 30.47, "magnetic_order": "none", "formation_energy_with_spin_orbit_eV_per_atom": -0.322, "band_gap_with_spin_orbit_eV": 1.39, "least_direct_gap_with_spin_orbit_eV": 1.9, "dimensions_of_bonding": 3, "is_polar": true, "nearest_neighbours_Å": {"Ta–Se": 2.45, "Ag–Se": 2.61, "Ag–Te": 2.71}, "neighbours": {"Ag1": "2 Se at 2.63 Å, 2 Te at 2.71 Å and 2 Ta at 3.10 and 3.14 Å [AgSe₂Te₂ tetrahedron, angles 99 to 112°]", "Ag2": "2 Se at 2.61 Å, 2 Te at 2.74 Å and 2 Ta at 3.13 Å [AgSe₂Te₂ tetrahedron, angles 104 to 113°]", "Ta": "2 Se at 2.45 Å (109° apart), 2 Te at 2.72 Å and 6 Ag (1 at 3.10, 4 at 3.13 and 1 at 3.14 Å) [TaSe₂Te₂ tetrahedron]", "Te": "3 Ag (1 at 2.71 and 2 at 2.74 Å) and 1 Ta at 2.72 Å", "Se": "1 Ta at 2.45 Å and 3 Ag (2 at 2.61 and 1 at 2.63 Å)"}, "lowest_mixture_of_other_formulas": [{"formula": "Ag2Te", "space_group": "P2_1/c", "share_of_atoms": 0.562, "formation_energy_eV_per_atom": -0.081, "structure_is_from": "the Materials Project"}, {"formula": "TaSe2", "space_group": "P6_3/mmc", "share_of_atoms": 0.375, "formation_energy_eV_per_atom": -0.938, "structure_is_from": "the Materials Project"}, {"formula": "Te", "share_of_atoms": 0.062}], "energy_above_that_mixture_meV_per_atom": 73}, "structure": {"cell": {"a": 8.58, "b": 9.116, "c": 6.233}, "sites": [["Ag", "2a", 0, 0, 0], ["Ag", "4c", 0.25, 0.25, 0.4907], ["Ta", "2a", 0, 0, 0.4968], ["Te", "4d", 0.26, 0, 0.2484], ["Se", "4e", 0, 0.2191, 0.7258]], "relaxed_in": "r²SCAN+rVV10", "before_relaxation": {"source": "a calculated one, made by putting other elements into a structure from the Materials Project or the Crystallography Open Database and relaxing it with the learned potential PET-OMat", "space_group": "Cmm2", "cell": {"a": 8.723, "b": 9.315, "c": 6.359}, "sites": [["Ag", "2a", 0, 0, 0], ["Ag", "4c", 0.25, 0.25, 0.4938], ["Ta", "2a", 0, 0, 0.5009], ["Te", "4d", 0.2558, 0, 0.2564], ["Se", "4e", 0, 0.2159, 0.7261]]}}, "notes_on_the_results": {"notes": ["Through its 2 Te and 2 Se, each Ag shares edges with 2 Ta, and corners with 8 Ag (Ag–Te/Se–Ag 107 to 117°). Through its 2 Te and 2 Se, Ta shares edges with 6 Ag.", "No moments survive from a start with parallel spins.", "The band gap is indirect, from the zone-boundary point k = (0, 1, 0.5) to the zone-boundary point k = (0, 0, 0.5). The least direct gap lies at a point near k = (0, 1, 0.21). Here k is in the reciprocal axes of the conventional cell."]}, "run_times": {"relaxation_and_ground_state": ["The learned potential PET-MAD, first guess at the structure, which DFT may not use (8 atoms): 19 s on 4 vCPUs (Intel Xeon).", "r²SCAN+rVV10 single point, 3 runs (8 atoms): from 9 s (150 k-points) to 19 s (36 k-points, spin-polarised) on 4 vCPUs, summing to 40 s.", "r²SCAN+rVV10 relaxation (8 atoms, 36 k-points, 6 steps): 16 s on 4 vCPUs (Intel Xeon 6975P-C).", "r²SCAN+rVV10 single point with band energies, 3 runs (8 atoms, 36 k-points): from 13 s (bands at 8 k-points) to 24 s (bands at 66 k-points) on 4 vCPUs (Intel Xeon), summing to 58 s.", "r²SCAN+rVV10+SOC single point with band energies (8 atoms, 32 k-points, bands at 12 k-points): 31 s on 4 vCPUs (Intel Xeon 6975P-C).", "Together these used 11 vCPU-minutes."]}}